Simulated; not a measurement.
{"formula": "PtAu5", "space_group": "C2/m", "property": "Bader charges", "method": {"name": "r²SCAN, with Bader's analysis of the density", "program": "our DFT code", "known_error": "In our tests on over 100 crystals, our DFT code's and VASP's mean charges of an element differed by 0.01 e in the median, and by about 0.3 e at most, in perchlorates, where our DFT code's match a calculation with all the electrons."}, "notes": ["A Bader charge is not an oxidation state: in a salt it's usually smaller, and in an alloy it also counts how the atoms share the space.", "Our own script averages the atoms' charges, and gives any maximum of the density on a bond between two like atoms of a non-metal or metalloid to those atoms.", "Electrons between the atoms, as in an electride, count as an atom's unless the density has a maximum there.", "The values leave out spin–orbit coupling."], "values": {"mean_charges_e": {"Pt": -0.1, "Au": 0.02}, "mean_basin_volumes_Å3": {"Pt": 17.2, "Au": 17.1}}, "structure": {"cell": {"a": 9.529, "b": 2.949, "c": 8.059, "beta": 114.95}, "sites": [["Pt", "2a", 0, 0, 0], ["Au", "2c", 0, 0, 0.5], ["Au", "4i", 0.3323, 0, 0.6708], ["Au", "4i", 0.3362, 0, 0.1637]], "relaxed_in": "r²SCAN", "starting_structure": "a calculated one from the Alexandria database"}, "ground_state": {"method": "r²SCAN", "program": "our DFT code", "energy_above_hull_meV_per_atom": 11, "magnetic_order": "none"}, "run_times": {"this_property": ["Our DFT code, r²SCAN single point with Bader charges (6 atoms, 972 k-points): 33 s on 4 vCPUs (AMD EPYC)."]}}